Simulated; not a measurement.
{"formula": "ScCo4Sn4Ge2", "space_group": "I-42m", "property": "magnetic ordering temperature, exchange couplings and magnons", "method": {"name": "r²SCAN linear response, with a classical Monte Carlo", "program": "The DFT code and UppASD 6.0.2"}, "notes": ["The spins are turned slightly, with all the electrons free to relax, and the energy is mapped on E = −Σ J e·e over pairs of unit vectors, so a positive J favours parallel spins.", "The Curie–Weiss temperature is much rougher than an ordering temperature, and can have the wrong sign where couplings compete.", "A coupling's neighbours are the number of such pairs that an atom of its first site has, on average.", "The values leave out spin–orbit coupling.", "The remaining notes are on the crystal's structure and ground state.", "r²SCAN puts the magnetic metals Cr, Fe and Co too low in energy beside many of their compounds, so one that has been made can seem unstable, most of all where that element is among its competing phases. r²SCAN puts grey tin, the reference for Sn, about 0.1 eV per atom too far below white tin, the metal (against the real difference in Mehl et al., arXiv:2010.07168). So a metal's formation energy can be about 0.1 eV too high for each Sn atom, as our fit to measured intermetallics also finds, with a wide scatter. That changes its energy above the hull only where elemental Sn is a competing phase."], "caution": "Some of these results are doubtful; see the notes after them.", "values": {"curie_temperature_K": 37, "mean_field_temperature_K": 48, "curie_weiss_temperature_K": 48, "model_keeps_the_order": true, "magnon_bandwidth_meV": 118, "mean_spins_with_what_they_induce_μB": {"Co": 0.27}, "chief_couplings": [{"pair": "Co–Co", "distance_Å": 2.63, "neighbours": 2, "J_meV": 1.88}, {"pair": "Co–Co", "distance_Å": 3.28, "neighbours": 1, "J_meV": 1.98}, {"pair": "Co–Co", "distance_Å": 4.15, "neighbours": 2, "J_meV": -0.1}, {"pair": "Co–Co", "distance_Å": 4.59, "neighbours": 2, "J_meV": 0.46}, {"pair": "Co–Co", "distance_Å": 4.75, "neighbours": 4, "J_meV": 0.66}, {"pair": "Co–Co", "distance_Å": 4.86, "neighbours": 2, "J_meV": 0.64}, {"pair": "Co–Co", "distance_Å": 5.6, "neighbours": 1, "J_meV": -0.41}, {"pair": "Co–Co", "distance_Å": 6.48, "neighbours": 4, "J_meV": 0.13}, {"pair": "Co–Co", "distance_Å": 6.48, "neighbours": 2, "J_meV": -0.08}, {"pair": "Co–Co", "distance_Å": 6.48, "neighbours": 2, "J_meV": 0.03}]}, "structure": {"cell": {"a": 6.277, "c": 9.439}, "sites": [["Sc", "2a", 0, 0, 0], ["Co", "8i", 0.1846, 0.1846, 0.4338], ["Sn", "8i", 0.1723, 0.1723, 0.7094], ["Ge", "4c", 0, 0.5, 0]], "relaxed_in": "r²SCAN", "starting_structure": "a calculated one from the Open Quantum Materials Database"}, "ground_state": {"method": "r²SCAN", "program": "dft", "energy_above_hull_meV_per_atom": 84, "magnetic_order": "ferromagnetic"}, "notes_on_the_results": {"notes": ["In this calculation it is a metal.", "All of one atom's couplings add up to: Co +12.3 meV. The model fades them out between 12 and 24 Å, and each sum is of the faded ones, though the chief couplings are given whole.", "In the model this order is stable against every small turn, so no spiral, canting or other order lies lower.", "Moments this small change their size as they turn, which the model leaves out, so the temperatures may be wrong by a factor of two or more.", "The magnons are from linear spin-wave theory without anisotropy, and the stiffness D of ħω = Dq² is 214 meV Å², the geometric mean of three principal values that run from 130 to 600. That is an exchange stiffness A of 0.51 pJ/m. But the long waves depend too much on distant couplings for that to be given as a value. The higher magnons would be broadened by the electrons' spin flips. The model holds these small moments at a fixed size, so its magnons may be far off.", "The response is on a k-mesh of 512 points, with a smearing of 0.1 eV.", "A metal's distant couplings converge slowly. In our test on 142 metals of up to 16 atoms, by the force theorem, a k-mesh 1.5 times as fine, with the couplings faded out by 36 Å, changed the mean-field temperature by a median 1%. It changed those stiffnesses and magnon speeds that we would give as values by a median 3%, and one in ten by over 14%, and it reversed the order's stability against small turns in 9 of the metals.", "The remaining notes are on the crystal's structure and ground state.", "DFT often gives a metal weak moments that the real one lacks, so this one's may not be real."]}, "run_times": {"this_property": ["r²SCAN single point (11 atoms, 75 k-points, spin-polarised, light settings): 12 s on 4 vCPUs (AMD EPYC).", "r²SCAN single point with exchange couplings (11 atoms, 8×8×8 k-mesh, spin-polarised): 8.3 min on 16 vCPUs (Intel Xeon).", "UppASD, classical Heisenberg Monte Carlo temperature scan with the model's ground state and spin waves (4 spins and 2,492 couplings per cell, supercells of some thousands of spins): 7.8 min on 2 vCPUs (AMD EPYC).", "Together these used 2.5 vCPU-hours."]}}